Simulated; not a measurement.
{"material": "amorphous Hf₅₁Nb₃₁Y₁₈ oxide", "nominal_atomic_percent": {"Hf": 16.64, "Nb": 10.11, "O": 67.37, "Y": 5.87}, "how_its_cells_were_made": "The learned potential PET-MAD-S 1.6 cooled 6 melts of about 100 atoms (starting temperature 4200 to 4500 K) at 92 to 99 K/ps, with its pressure corrected to DFT's, to 45% of their starting temperature, and then to 300 K in a few ps. VASP, in r²SCAN+rVV10 without spin, then relaxed each glass's atoms and volume at 0 K. Springs kept the hot anions from pairing. So fast a quench leaves more disorder than a real glass has, and the composition may really crystallise or unmix.", "cell": "Number 2 of 6. One cell's values scatter about the glass's.", "atoms_in_the_cell": {"Hf": 16, "Nb": 10, "O": 66, "Y": 6}, "structure": {"method": "A learned potential's quench, last relaxed in r²SCAN+rVV10 by our DFT code.", "cubic_cell_side_angstrom": 10.902, "positions_angstrom": {"Hf": [[4.57, 8.74, 2.67], [7.97, 0.69, 10.04], [3.61, 5.71, 0.87], [6.49, 4.72, 7.07], [6.49, 7.54, 5.16], [8.09, 1.98, 6.39], [5.95, 8.84, 10.62], [8.51, 9.56, 7.57], [9.32, 3.14, 0.35], [7.59, 7.45, 2.09], [10.65, 7.22, 3.0], [10.45, 10.46, 5.17], [10.26, 10.45, 2.0], [2.16, 8.6, 0.39], [2.27, 4.57, 4.36], [9.41, 8.58, 10.35]], "Nb": [[10.02, 2.34, 3.61], [2.43, 0.36, 4.24], [9.1, 5.8, 8.67], [7.16, 10.51, 4.13], [0.75, 5.86, 10.48], [5.08, 2.17, 4.64], [7.55, 4.53, 3.4], [3.95, 0.16, 9.92], [0.37, 5.77, 6.45], [3.45, 6.76, 6.83]], "O": [[10.73, 9.11, 3.69], [7.85, 8.66, 3.99], [9.57, 1.84, 9.87], [10.25, 9.06, 6.54], [5.44, 9.32, 4.59], [1.23, 4.19, 6.18], [5.89, 0.77, 3.17], [9.04, 3.65, 2.42], [6.12, 3.0, 6.01], [6.8, 8.78, 6.74], [2.36, 10.04, 9.69], [0.57, 6.11, 4.52], [0.83, 6.81, 1.39], [8.8, 0.4, 3.34], [5.65, 3.97, 8.68], [9.01, 10.46, 0.47], [3.76, 3.44, 5.03], [1.06, 9.93, 1.27], [0.66, 3.37, 3.59], [2.8, 4.59, 2.43], [7.44, 2.28, 0.46], [8.32, 3.01, 4.52], [3.24, 7.45, 1.96], [8.22, 3.69, 7.36], [9.09, 7.7, 8.48], [6.4, 9.17, 1.76], [3.1, 6.25, 5.07], [4.94, 9.58, 9.02], [8.51, 4.46, 9.97], [10.03, 1.66, 5.51], [7.06, 5.38, 1.76], [10.48, 1.74, 1.66], [8.45, 10.62, 5.71], [7.57, 9.52, 9.52], [3.18, 1.7, 3.06], [0.56, 0.67, 3.6], [4.84, 4.12, 0.37], [0.22, 5.34, 8.62], [0.1, 4.27, 0.54], [6.39, 0.76, 5.55], [9.44, 5.85, 6.67], [4.05, 9.53, 0.71], [10.01, 10.06, 8.93], [7.75, 0.7, 7.97], [2.98, 9.72, 3.52], [4.05, 1.18, 8.37], [7.16, 5.5, 5.01], [9.47, 8.36, 1.65], [5.82, 0.37, 10.72], [5.36, 6.47, 6.51], [7.21, 6.06, 8.4], [1.43, 10.68, 5.9], [5.76, 7.15, 3.26], [9.78, 6.44, 10.47], [1.41, 7.18, 7.13], [0.57, 8.11, 9.97], [3.34, 5.34, 7.99], [3.41, 1.74, 0.09], [3.89, 0.79, 5.43], [5.96, 3.38, 3.23], [2.34, 4.39, 10.67], [7.56, 7.51, 0.07], [5.1, 6.94, 0.02], [8.91, 6.26, 3.22], [3.49, 8.64, 7.02], [2.53, 6.75, 10.36]], "Y": [[6.51, 5.27, 10.42], [1.75, 2.87, 1.42], [1.02, 9.25, 8.0], [5.44, 2.08, 1.3], [5.0, 10.21, 6.89], [3.68, 3.43, 9.16]]}}, "density": {"method": "The volume that VASP's r²SCAN+rVV10 gave after the learned potential's quench.", "known_error": "It was 4% from the measured density (root mean square) in 45 oxide glasses and dense films.", "g_per_cm3": 6.89}, "thermal_conductivity": {"method": "Calculated by the harmonic theory of Allen and Feldman, in r²SCAN+rVV10 without spin, by our plane-wave PAW DFT code. That relaxed the cell's atoms again at its volume, to 0.003 eV/Å, and found its force constants by perturbation theory, at 500 eV and Γ. They were interpolated to 4×4×4 wavevectors, with the long-ranged forces of the Born charges. A mode's diffusivity sums its couplings to the others by the heat flux, and we gave that sum's delta function a Gaussian's standard deviation of 1.2 meV, which is four spacings of the lower half of the modes. The modes have Bose–Einstein statistics, and the structure is frozen at every temperature. Anharmonicity, the long free paths of sound waves, any electrons' heat and a film's interfaces are left out.", "known_error": "It usually reads low, and it failed its check on films. For about 55 bulk oxide glasses at room temperature, it gave a median 0.8 of the measured value, and 0.65 to 1.1 for eight in ten. About a quarter of those were measured as diffusivities, which we multiplied by our own heat capacities. For 19 oxide and nitride films the median was 0.8 too, but that range was 0.5 to 1.6, and it predicted the changes between one laboratory's films no better than assuming none. In–Zn and In–Ga–Zn oxides read 0.45 to 0.75, and no oxide of Hf or Zr could be checked. Other temperatures are nearly unchecked, and the cold values can be much lower still, as Si₃N₄'s was at 100 K.", "at_300_k_w_per_m_k": 0.793, "along_x_y_and_z_at_300_k_w_per_m_k": [0.826, 0.781, 0.773], "by_temperature_w_per_m_k": {"100 K": 0.382, "150 K": 0.534, "200 K": 0.649, "250 K": 0.733, "300 K": 0.793, "400 K": 0.869, "500 K": 0.911, "600 K": 0.937}}, "dielectric_response": {"method": "Perturbation theory in r²SCAN+rVV10 by our DFT code, on a shifted 2×2×2 mesh, with the ions' part from the harmonic modes at Γ. One soft mode can dominate that part in a cell.", "known_error": "These weren't themselves checked against measurements. In 356 oxide cells both constants were a median 2% above those of a method in VASP, whose static constant erred by about 25% against measured oxides. That one was 1.6 to 1.8 times too high for five of nine films with much La or Zr, and only 0.4 to 0.6 of the four highest measured constants, those of Nb₂O₅, SrTa₂O₆, LaLuO₃ and a bismuth borate.", "electronic_dielectric_constant": 4.37, "static_dielectric_constant": 21.1, "mean_born_charges_e": {"Hf": 5.0, "Nb": 5.77, "O": -2.46, "Y": 4.04}}, "run_times": ["r²SCAN+rVV10 relaxation, perturbation theory with a field and Allen–Feldman sums in our DFT code (98 atoms): 719 s on 16 vCPUs (AMD EPYC)."]}